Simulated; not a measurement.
{"conductor": "NbSi2 (C40)", "space_group": "P6_222 (180)", "shape": "a free-standing wire along [10-10]", "atoms_in_the_bare_cut's_repeat": "Nb5Si10", "nominal_diameter_nm_at_r²SCAN's_lattice": 0.58, "series": ["The wires of NbSi2 (C40) along [10-10]"], "about": "The ballistic conductance counts the channels that are open along the current, with the atoms at rest. It's the most that this perfect periodic structure could pass, with ideal contacts, and isn't a resistivity: a real line conducts far less once it's longer than a mean free path, and roughness can scatter its surface's states most.", "method": "Plane-wave PAW DFT in VASP, in r²SCAN, PBEsol, RPBE and PBEsol+SOC, at 450 eV, with the datasets Si and Nb_pv, about 11 Å of vacuum and no dipole correction. The structure is r²SCAN's, and in PBEsol and RPBE it's scaled evenly to that method's own bulk volume, without being relaxed again. PBEsol+SOC adds spin–orbit coupling to PBEsol's converged potential, without further self-consistency. The self-consistent run, which gives the work function, has a Gaussian smearing of 0.06 eV, and k-points that span 60 Å or more. In its fixed potential we took the bands and their slopes at 24 k-points in r²SCAN, on a mesh that is 3 times as fine near the Fermi level. Our own script then continued each level linearly across its cell of that mesh, found the chemical potential at 300 K, and averaged the number of open channels over the electrons' energies. The bulk's values are calculated likewise, along the same direction. The nominal diameter and cross-section are those of a cylinder that holds the conductor's atoms at the bulk's mean volume for an atom. The excess energy is at 0 K, over as much of the bulk crystal as its atoms make. 1 fΩ m² is 10⁻¹⁵ Ω m², and one quantum is 77.5 µS.", "structure_found_by": "Of the round cuts of about this diameter through the crystal, we took the one that breaks the fewest bonds for its girth and keeps near the formula, by a count of bonds and not by DFT. It keeps r²SCAN's bulk lattice along its axis, in the shortest repeat. PBEsol relaxed all its atoms, both as cut and from a shaken start with no symmetry. The shaken one ended 0.253 eV lower, and r²SCAN then relaxed that. Longer repeats and other packings weren't searched, so it needn't be the lowest form, and a real wire might reconstruct or break up. r²SCAN's relaxation has 0.1 eV of smearing, and k-points that span 80 Å or more. With those it also tried a start with parallel moments and one with mixed signs. No moment of 0.1 μB stayed that lowers the cell by 3 meV, so the final runs start with no spin. r²SCAN was also searched again with its final run's settings, from parallel and mixed moments, and the lowest settled state is taken if it's over 3 meV lower, in that method alone and with no further relaxation.", "tests": "Our sums gave free electrons' exact conductance within 1% in one, two and three dimensions, but they can miscount at a node or a small gap, usually upwards, unless the mesh there is very fine. Several metals' bulk conductances are within about 1% of those that a second code, our DFT code, gave by another method, and CoSi's and CuAl2's within 3%. A finer mesh moved most tested bulks' by at most about 1%. In six wires, of Cu, Ru, Mo, NiAl, CoSi and NbAs, a cutoff of 600 eV, 5 Å more vacuum or denser k-points in the self-consistent run moved r²SCAN's conductance by at most 1.3%, its excess energy by 0.2% and its work function by 0.09 eV (2%). Two other settings matter more. ", "lab_check": "The conductance hasn't been checked against measurements. The work functions missed our check, on 24 clean faces of ten elements, in films of 1.5 nm or more, against Derry, Kern and Worth's recommended values (as arXiv:1902.07811 quotes them). On average r²SCAN's were 0.28 eV (5.9%) off, PBEsol's 0.20 eV (4.2%) and RPBE's 0.41 eV (8.7%), mostly too low, where our mark was 5%. Their changes between faces were 38 to 43% off, against a mark of 35%, though about 89% had the right sign.", "doubts": ["Some of these results are doubtful; see the notes after them."], "results": {"r²SCAN": {"ballistic_conductance_along": {"[10-10]": {"in_quanta_of_2e2_over_h": 0.986, "per_area_of_the_cross_section_per_fOhm_m2": 0.289, "the_bulk's_per_fOhm_m2": 0.344, "over_the_bulk's": 0.841, "quanta_with_the_chemical_potential_shifted_by_eV": {"-0.2": 0.251, "-0.1": 0.938, "+0.1": 0.721, "+0.2": 0.941}, "conductivity_over_the_bulk's_if_all_states_had_one_lifetime": 0.435}}, "density_of_states_at_the_chemical_potential_per_eV_and_atom_of_the_conductor": 0.396, "the_bulk's_density_of_states": 0.327, "work_function_eV": 4.08, "excess_energy_eV_per_atom": 1.293, "excess_energy_per_nominal_surface_J_m2": 2.05}, "PBEsol": {"lengths_scaled_by": 0.9958, "ballistic_conductance_along": {"[10-10]": {"in_quanta_of_2e2_over_h": 0.987, "per_area_of_the_cross_section_per_fOhm_m2": 0.292, "the_bulk's_per_fOhm_m2": 0.349, "over_the_bulk's": 0.838, "quanta_with_the_chemical_potential_shifted_by_eV": {"-0.2": 0.141, "-0.1": 0.881, "+0.1": 0.852, "+0.2": 1.09}, "conductivity_over_the_bulk's_if_all_states_had_one_lifetime": 0.366}}, "density_of_states_at_the_chemical_potential_per_eV_and_atom_of_the_conductor": 0.517, "the_bulk's_density_of_states": 0.353, "work_function_eV": 4.11, "excess_energy_eV_per_atom": 1.432, "excess_energy_per_nominal_surface_J_m2": 2.29}, "RPBE": {"lengths_scaled_by": 1.0076, "ballistic_conductance_along": {"[10-10]": {"in_quanta_of_2e2_over_h": 0.974, "per_area_of_the_cross_section_per_fOhm_m2": 0.282, "the_bulk's_per_fOhm_m2": 0.342, "over_the_bulk's": 0.824, "quanta_with_the_chemical_potential_shifted_by_eV": {"-0.2": 0.103, "-0.1": 0.839, "+0.1": 0.752, "+0.2": 1.0}, "conductivity_over_the_bulk's_if_all_states_had_one_lifetime": 0.378}}, "density_of_states_at_the_chemical_potential_per_eV_and_atom_of_the_conductor": 0.512, "the_bulk's_density_of_states": 0.365, "work_function_eV": 3.98, "excess_energy_eV_per_atom": 1.148, "excess_energy_per_nominal_surface_J_m2": 1.79}, "PBEsol+SOC": {"lengths_scaled_by": 0.9958, "ballistic_conductance_along": {"[10-10]": {"in_quanta_of_2e2_over_h": 0.988, "per_area_of_the_cross_section_per_fOhm_m2": 0.293, "the_bulk's_per_fOhm_m2": 0.349, "over_the_bulk's": 0.838, "quanta_with_the_chemical_potential_shifted_by_eV": {"-0.2": 0.139, "-0.1": 0.879, "+0.1": 0.855, "+0.2": 1.08}, "conductivity_over_the_bulk's_if_all_states_had_one_lifetime": 0.369}}, "density_of_states_at_the_chemical_potential_per_eV_and_atom_of_the_conductor": 0.521, "the_bulk's_density_of_states": 0.354}}, "agreement_on_the_conductance_per_area": {"[10-10]": {"range_across_methods_as_percent_of_their_mean": 4, "it_is": "below the bulk's in every method"}}, "inside_the_wire": {"about": "In r²SCAN. The shares of the conductance along [10-10] weigh each state by its projections on the atoms' spheres, which favour d orbitals.", "a_bond_joins_atoms_of_the_ideal_cut_within_A": 3.14, "percent_of_the_bulk's_bonds_lost": 40, "mean_change_in_a_bond's_length_percent": 1.1, "widest_distance_across_between_nuclei_A": 4.8, "percent_of_atoms_that_lost_a_bond": 100, "percent_of_the_conductance_on_those": 100}, "structure_in_r²SCAN": {"repeat_A": [[8.3246, 0.0, 0.0]], "currents'_directions": {"[10-10]": [1.0, 0.0, 0.0]}, "atoms_A": [["Si", 0.614, 5.643, 6.345], ["Si", 7.757, 2.197, 6.694], ["Nb", 1.982, 3.227, 6.565], ["Nb", 6.304, 4.575, 6.595], ["Si", 3.649, 5.403, 6.562], ["Si", 4.534, 2.516, 6.648], ["Nb", 4.186, 3.992, 4.703], ["Si", 8.065, 3.817, 4.879], ["Si", 1.815, 4.8, 4.432], ["Si", 7.017, 5.371, 9.185], ["Si", 0.095, 3.658, 8.398], ["Nb", 2.072, 5.167, 8.507], ["Nb", 6.077, 2.762, 8.606], ["Si", 4.725, 5.087, 8.768], ["Si", 3.5, 2.99, 8.765]]}, "notes_on_the_results": {"doubts": ["An atom moved by 1.2 Å from the ideal cut, so this has partly rebuilt itself, and may no longer have the named faces or the crystal's packing."]}, "run_times": ["r²SCAN relaxation of a bulk crystal, in VASP, 2 runs (9 atoms): 94 to 308 s each on 16 vCPUs (AMD EPYC).", "r²SCAN bands of a bulk crystal, in VASP (9 atoms): 323 s on 32 vCPUs (AMD EPYC).", "PBEsol relaxation of a bulk crystal, in VASP, 2 runs (9 atoms): 70 to 167 s each on 16 vCPUs (AMD EPYC).", "PBEsol bands of a bulk crystal, in VASP (9 atoms): 148 s on 32 vCPUs (AMD EPYC).", "RPBE relaxation of a bulk crystal, in VASP, 2 runs (9 atoms): 39 to 211 s each on 16 vCPUs (AMD EPYC).", "RPBE bands of a bulk crystal, in VASP (9 atoms): 191 s on 32 vCPUs (Intel Xeon).", "PBEsol bands with spin–orbit coupling of a bulk crystal, in VASP (9 atoms): 907 s on 32 vCPUs (AMD EPYC).", "PBEsol relaxation of a wire, in VASP, which ended unfinished, 2 runs (15 atoms): 558 to 715 s each on 32 vCPUs (AMD EPYC, Intel Xeon).", "PBEsol relaxation of a wire, in VASP, 2 runs (15 atoms): 118 to 506 s each on 32 vCPUs (Intel Xeon).", "r²SCAN relaxation of a wire, in VASP (15 atoms): 2,159 s on 32 vCPUs (AMD EPYC).", "r²SCAN single point of a wire, in VASP, 4 runs (15 atoms): 360 to 669 s each on 32 vCPUs (AMD EPYC, Intel Xeon).", "r²SCAN bands of a wire, in VASP (15 atoms): 537 s on 32 vCPUs (AMD EPYC).", "r²SCAN single point of a bulk crystal, in VASP (9 atoms): 421 s on 16 vCPUs (AMD EPYC).", "PBEsol bands of a wire, in VASP (15 atoms): 405 s on 32 vCPUs (Intel Xeon).", "PBEsol single point of a bulk crystal, in VASP (9 atoms): 136 s on 16 vCPUs (Intel Xeon).", "RPBE bands of a wire, in VASP (15 atoms): 271 s on 32 vCPUs (AMD EPYC).", "RPBE single point of a bulk crystal, in VASP (9 atoms): 113 s on 16 vCPUs (AMD EPYC).", "PBEsol bands with spin–orbit coupling of a wire, in VASP (15 atoms): 668 s on 32 vCPUs (Intel Xeon)."]}